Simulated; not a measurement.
{"formula": "Ru5ZnSi4", "space_group": "P4/mmm", "property": "orbital make-up of the electronic states", "method": {"name": "r²SCAN, with Löwdin's projections of the states", "program": "our DFT code", "known_error": "In our tests on 61 crystals, our DFT code and VASP agreed within 0.05 eV on a centre and 1 point on a share nine times in ten, but another choice of orbitals often changes a share by 10 to 60% of itself, and typically moves a centre by 0.1 eV, or by 0.3 for an early metal's d and 0.7 for a metal's p."}, "notes": ["Our DFT code projects the states on free atoms' orbitals, made orthogonal by Löwdin's method, and our own script averages over energy, so counts and shares are approximate.", "A shell's centre is the mean energy of the middle 80% of its filled states, over all its element's atoms, and its marks are the means around their 10% and 90% points. Its count includes its share of the bonds, so a formally empty shell has one too.", "In our tests against measurement (in arXiv:1505.05245 and arXiv:2007.11150), r²SCAN put the d states of Zn and Cd 1.6 to 3.2 eV too high.", "Energies are from the Fermi level, and states are counted down to −12 eV, or −17 for Zn 3d and Si 3p. A shell may have gaps between its marks, so its centre is a mean and needn't be a level. Weight in a distant band can pull a mark far out, and the centre too.", "Densities of states are of both spins, and are converged to about 5%, except beside narrow peaks and in dips. Those at the Fermi level are averaged over about 0.1 eV, so beside a steep edge they take in its tail.", "The rest of the states lies in shells that aren't named, such as most elements' outer s, or in no orbital, as between the atoms. Most metals' empty p shells aren't projected on, so their neighbours' counts and shares take in part of that weight."], "structure": {"cell": {"a": 2.914, "c": 14.791}, "sites": [["Ru", "1a", 0, 0, 0], ["Ru", "2g", 0, 0, 0.1945], ["Ru", "2g", 0, 0, 0.3877], ["Zn", "1d", 0.5, 0.5, 0.5], ["Si", "2h", 0.5, 0.5, 0.0999], ["Si", "2h", 0.5, 0.5, 0.3013]], "relaxed_in": "r²SCAN", "starting_structure": "a calculated one from the Open Quantum Materials Database"}, "values": {"filled_shells": {"Ru 4d": {"electrons_per_atom": 7.6, "centre_eV": -2.85, "lower_mark_eV": -6.5, "upper_mark_eV": -0.7}, "Zn 3d": {"electrons_per_atom": 9.9, "centre_eV": -7.06, "lower_mark_eV": -7.4, "upper_mark_eV": -6.1}, "Si 3p": {"electrons_per_atom": 2.6, "centre_eV": -5.01, "lower_mark_eV": -8.7, "upper_mark_eV": -1.6}}, "states_at_the_fermi_level_per_eV_per_atom": 0.31, "mean_states_per_eV_per_atom_in_ranges_from_the_fermi_level": {"−1.5 to 0 eV": 0.74, "−0.3 to 0 eV": 0.47, "0 to 0.3 eV": 0.22, "0 to 1.5 eV": 0.21}, "shares_at_the_fermi_level_percent": {"Ru 4d": 71, "Si 3p": 12, "Zn 3d": 1, "the rest": 16}, "states_at_the_fermi_level_per_eV_per_atom_of_its_element": {"Ru 4d": 0.44, "Zn 3d": 0.028, "Si 3p": 0.093}}, "ground_state": {"method": "r²SCAN", "program": "our DFT code", "energy_above_hull_meV_per_atom": 5, "magnetic_order": "none"}, "notes_on_the_results": {"notes": ["Within 1.5 eV of the Fermi level the density of states, per eV and atom and averaged over about 0.1 eV, is highest (1.07) at the lower end of that range. Within 1.5 eV of the Fermi level it is lowest (0.11) at +1.10 eV."]}, "run_times": {"this_property": ["Our DFT code, r²SCAN single point with density of states (10 atoms, 432 k-points, 2,420-point k-mesh for the density of states): 13 s on 16 vCPUs (AMD EPYC)."]}}